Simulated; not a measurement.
{"formula": "SrScBi3", "space_group": "Pbcm", "property": "plasma frequency and Fermi velocity", "method": {"name": "r²SCAN+rVV10", "program": "The DFT code and BoltzTraP2 26.3.1", "known_error": "In our tests on 28 metals, its plasma frequencies missed the measured ones by 13% in the median and were mostly too high, most of all in the magnets Fe and FeSn, at 1.7 and 2.6 times the measured."}, "notes": ["BoltzTraP2 interpolated the bands from 16200 irreducible k-points. The sums over the Fermi surface are at 300 K, without spin–orbit coupling. The plasma frequency is Drude's, unscreened. All electrons are taken to have one mean free path λ, which isn't calculated. Correlations that make electrons heavier are left out."], "structure": {"cell": {"a": 14.513, "b": 6.338, "c": 6.85}, "sites": [["Sr", "4d", 0.1855, 0.0126, 0.25], ["Sc", "4c", 0.5921, 0.25, 0], ["Bi", "4c", 0.9936, 0.25, 0], ["Bi", "4d", 0.2771, 0.4982, 0.25], ["Bi", "4d", 0.4285, 0.1402, 0.25]], "relaxed_in": "r²SCAN+rVV10", "starting_structure": "a calculated one from the Alexandria database"}, "values": {"plasma_frequency_eV": 4.22, "rms_fermi_velocity_1e5_m_per_s": 7.51, "resistivity_times_mean_free_path_1e-16_ohm_m2": 29.7, "lowest_plasma_frequency_eV": 0.43, "highest_plasma_frequency_eV": 5.18, "resistivity_times_mean_free_path_along_best_axis_1e-16_ohm_m2": 20.1, "resistivity_times_mean_free_path_along_worst_axis_1e-16_ohm_m2": 710}, "ground_state": {"method": "r²SCAN+rVV10", "program": "dft", "energy_above_hull_meV_per_atom": 91, "magnetic_order": "none"}, "notes_on_the_results": {"notes": ["The plasma frequency is 5.18 eV along b, 5.14 along c and 0.43 along a, with a root mean square of 4.22. On their own k-mesh, these sums have 0.38 states per eV and atom at the Fermi level.", "The resistivity times λ is 20.1 × 10⁻¹⁶ Ω m² along c, 20.1 along b and 710 along a, with a harmonic mean of 29.7."]}, "run_times": {"this_property": ["r²SCAN+rVV10 single point with band energies, 35 runs (20 atoms, 72 k-points): from 42 s (bands at 424 k-points) to 9.5 min (bands at 1,246 k-points) on 16 vCPUs, summing to 2.3 h.", "BoltzTraP2, band interpolation and Boltzmann transport, 6 runs (20 atoms): from 3 s (8 bands, 36 irreducible k-points) to 61 s (9 bands, 2,933 irreducible k-points) on 4 vCPUs (AMD EPYC), summing to 92 s.", "BoltzTraP2, band interpolation and Boltzmann transport, 2 runs (20 atoms, 9 bands): 3.6 min (7,791 irreducible k-points) and 17 min (16,200 irreducible k-points) on 32 vCPUs.", "Together these used 47 vCPU-hours."]}}